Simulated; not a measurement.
{"formula": "Cu2MnGaTe4", "space_group": "I-42m", "property": "magnetocrystalline anisotropy and orbital moments", "method": {"name": "r²SCAN with spin–orbit coupling, in the projected form, by second variation, summed by tetrahedra", "program": "dft", "known_error": "On 20 ferromagnetic metals in our tests, given their measured structures and orders, it had the measured easy direction for 16 and the anisotropy constant within a factor of two for 10, but another order can reverse its sign. r²SCAN has no unique form for spins that can tilt. On 60 random magnets with small cells, in the DFT code but with smearing, older PAW data and coarser k-meshes, the spin–orbit part in its multicollinear form, which we trust less, differed from the projected form's by a median of 21%, and had the other sign for 6. In the projected form, second variation came within 10% of self-consistent runs for 56 of the 58 of those that had both."}, "notes": ["The anisotropy is for 0 K, and includes the dipolar energy. We haven't tested the orbital moments against measurements.", "The remaining notes are on the crystal's structure and ground state.", "r²SCAN+rVV10 can give a metal moments that are too large, or that the real one lacks, and can choose the wrong order."], "caution": "Some of these results are doubtful; see the notes after them.", "structure": {"cell": {"a": 6.022, "c": 11.95}, "sites": [["Cu", "4d", 0, 0.5, 0.25], ["Mn", "2a", 0, 0, 0], ["Ga", "2b", 0, 0, 0.5], ["Te", "8i", 0.2531, 0.2531, 0.1323]], "relaxed_in": "r²SCAN+rVV10", "starting_structure": "a calculated one from the Alexandria database"}, "values": {"anisotropy_constant_MJ_per_m3": 0.057, "anisotropy_energy_meV_per_magnetic_atom": 0.077, "easy_axis": "c", "direction_is_clear_of_the_k_point_error": false, "spin_magnetisation_T": 0.22, "orbital_moments_μB": {"spins along c": {"Cu": -0.001, "Mn": 0.041, "Te": 0.018}, "spins along a": {"Cu": -0.007, "Mn": 0.034, "Te": 0.02}}}, "ground_state": {"method": "r²SCAN+rVV10", "program": "dft", "energy_above_hull_meV_per_atom": 29, "magnetic_order": "ferromagnetic"}, "notes_on_the_results": {"notes": ["Spin–orbit coupling is added to the collinear state by second variation. In r²SCAN the spin moments within atomic spheres are Cu −0.11, Mn 4.19, Te −0.06 μB.", "The easy axis comes out as c. Spins at right angles to it, along a, cost 0.077 meV per magnetic atom more, so K = 0.057 MJ/m³, to within about 0.088 from the k-points and how they are summed. K is too near its error, so which direction is easier isn't settled.", "In meV per magnetic atom, the energy along a less that along c is made of +0.318 from spin–orbit coupling in second variation with smearing, −0.237 from removing the smearing and −0.005 from the dipolar fields between the atoms (without a sample's shape). Half the change in each element's spin–orbit energy is Cu +0.051, Mn +0.082, Ga +0.023, Te +0.142. That splits what two elements cause together equally between them, and would add up to the first part if second order were exact. The shares leave out what removing the smearing adds, so they are at best a rough guide to which element causes the anisotropy.", "Orbital moments are means over a site's atoms, projected on orthogonalised (Löwdin) atomic orbitals, in second variation, and positive where parallel to the atom's spin.", "The anisotropy field 2|K|/M would be 0.66 T and the hardness 1.24, but no field, magnetic hardness or energy product is given as a value, since K's sign isn't settled.", "The dipolar part is summed over the spin density of the run without spin–orbit coupling. It leaves out each atom's field on itself, taking an atom to be all the points that lie nearest to it. With touching spheres as the atoms, it would be −0.004 meV per magnetic atom, in place of −0.005.", "In its projected form, r²SCAN sees the spin density only along the direction that is being tested, so a tilt of the spins away from that direction has no exchange field.", "The finest k-mesh has 5,832 points. The directions' energies are summed on it by tetrahedra, which have no smearing but converge more slowly with the k-mesh. The density, the spin and orbital moments and the elements' shares have a Gaussian smearing of 0.1 eV. The PAW data and the cutoff, of 528 eV, are the defaults of the DFT code."]}, "run_times": {"this_property": ["r²SCAN single point (8 atoms, 6×6×6 k-mesh, spin-polarised): 26 s on 4 vCPUs (Intel Xeon).", "NumPy and SciPy, dipolar sum over the spin density: 4 s on 4 vCPUs (Intel Xeon).", "r²SCAN single point with force-theorem magnetic anisotropy, continued from the converged state, 2 runs (8 atoms, 6×6×6 k-mesh, spin-polarised): 3.1 min (12×12×12 k-mesh for the non-self-consistent bands) and 6.8 min (18×18×18 k-mesh for the non-self-consistent bands) on 4 vCPUs (Intel Xeon).", "Together these used 42 vCPU-minutes."]}}